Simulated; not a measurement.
{"series": "Ru(EtCp)2* + O* → Ru(EtCp)* + cyclo[C(CH2CH3)(O)CHCHCHCH]* (EtCp is ethylcyclopentadienyl, C7H9) on Ru(10-15)", "what_changes": "the layer that covers the face", "about": "These values are gathered from the members' own records, and the series may have further members that aren't given here. A pair of members is compared in the methods that have both. The methods disagree on it if two put it in opposite orders, each by more than any stated margin, and it's otherwise too close to tell if one is within that margin. Signs are counted likewise. A percentage is null where the mean size is within the margin. Agreement between methods doesn't show that they're right.", "quantities": [{"quantity": "the top above the reactants, in eV", "methods_and_checks": ["Plane-wave PAW DFT. rev-vdW-DF2 made the structures and vibrations, from starts that learned potentials proposed, and r²SCAN+rVV10, optB88-vdW and RPBE are single points on those structures. optB88-vdW is close kin to rev-vdW-DF2, so their agreement shows little. RPBE has no dispersion, so it binds large fragments too weakly, to the slab and to each other. A star marks what is adsorbed. Energies are electronic, with no zero-point energy unless they say so. PET-MAD ran with D3 dispersion. A covered cell keeps its whole layer, and no barrier to getting through that is counted. Against 15 barriers of small molecules on Ru, Rh, Ir and NiAl, derived from measurements (three are those of functionals that match molecular beams, one of them RPBE), the mean absolute error was 0.41 eV (46% of the mean size) in rev-vdW-DF2, 0.50 (55%) in r²SCAN+rVV10, 0.35 (39%) in optB88-vdW and 0.16 (18%) in RPBE. On average rev-vdW-DF2 put the 7 from the gas 0.56 eV (77%) too low, the 5 splittings on the surface 0.29 eV (31%) too low and the 3 recombinations 0.28 eV (22%) too high. In rev-vdW-DF2, 29 differences between them of over 0.2 eV (0.87 on average) were 58% off, and 86% had the right sign. So rev-vdW-DF2 missed our pass mark (0.2 eV and 25%, with differences under 50% off and 85% right in sign). RPBE met it. Trends between faces are barely tested. No measured case had a halogen, a precursor or a large ligand, or was on Mo or a silicide. That check is of clean faces. Among spectators only two values were checked, water's binding among O on Ru and CO's barrier to burning among O on Rh (with 0.44 of a layer, against the measured 0.5), and the mean absolute error was 0.18 eV (20% of the mean size) in rev-vdW-DF2, 0.33 (37%) in r²SCAN+rVV10, 0.18 (21%) in optB88-vdW and 0.27 (30%) in RPBE. These are too few for a pass."], "members": [{"member": "none", "note": "On the lowest proposed path DFT couldn't converge this step's saddle, so the barrier is only an estimate, which may be too high or too low.", "r²SCAN+rVV10": 1.63, "optB88-vdW": 1.31, "RPBE": 1.27}, {"member": "O*, 10 in the cell, or 5.9 a nm²", "note": "On the lowest proposed path DFT couldn't converge this step's saddle, so the barrier is only an estimate, which may be too high or too low. Its own record lists doubts. ", "r²SCAN+rVV10": 2.42, "optB88-vdW": 2.08, "RPBE": 1.83}]}]}